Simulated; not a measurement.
{"material": "amorphous Si₇₇Al₁₅Na₈ oxide", "nominal_atomic_percent": {"Al": 5.35, "Na": 2.85, "O": 64.35, "Si": 27.45}, "how_its_cells_were_made": "The learned potential PET-MAD-S 1.6 cooled 6 melts of about 98 atoms (starting temperature 3800 to 4500 K) at 85 to 99 K/ps, with its pressure corrected to DFT's, to 45% of their starting temperature, and then to 300 K in a few ps. VASP, in r²SCAN+rVV10 without spin, then relaxed each glass's atoms and volume at 0 K. Springs kept the hot anions from pairing. So fast a quench leaves more disorder than a real glass has, and the composition may really crystallise or unmix.", "cell": "Number 6 of 6. One cell's values scatter about the glass's.", "atoms_in_the_cell": {"Al": 5, "Na": 3, "O": 63, "Si": 27}, "structure": {"method": "A learned potential's quench, last relaxed in r²SCAN+rVV10 by our DFT code.", "cubic_cell_side_angstrom": 11.19, "positions_angstrom": {"Al": [[6.14, 7.58, 6.17], [3.84, 8.04, 1.34], [3.4, 3.46, 7.43], [8.4, 0.45, 0.73], [2.62, 10.96, 10.96]], "Na": [[0.77, 1.33, 7.83], [7.41, 5.88, 8.57], [4.75, 9.46, 3.9]], "O": [[0.05, 8.9, 1.63], [9.72, 5.08, 7.58], [4.94, 7.1, 5.0], [5.69, 4.86, 10.12], [8.57, 2.18, 0.49], [7.45, 3.35, 8.91], [3.05, 5.07, 6.91], [9.26, 5.35, 10.08], [2.12, 3.0, 8.59], [1.21, 0.09, 0.8], [4.94, 5.58, 2.73], [1.53, 10.29, 3.26], [4.5, 10.75, 10.88], [5.1, 3.16, 3.64], [3.84, 0.82, 4.08], [3.05, 5.15, 9.77], [6.26, 7.75, 7.94], [2.78, 2.53, 2.35], [7.22, 6.15, 6.21], [9.31, 5.0, 5.1], [0.53, 4.99, 9.27], [10.6, 10.7, 8.75], [3.37, 1.54, 11.17], [8.34, 0.82, 9.31], [3.99, 4.04, 0.68], [4.08, 10.86, 6.33], [1.66, 0.32, 5.58], [5.84, 10.35, 8.24], [9.22, 4.73, 1.4], [6.63, 0.03, 0.44], [10.03, 2.95, 9.09], [7.21, 3.45, 5.83], [5.3, 9.05, 1.54], [2.62, 9.31, 0.92], [9.2, 10.38, 11.01], [6.35, 0.94, 6.42], [5.77, 2.16, 10.47], [10.44, 7.2, 6.24], [4.93, 3.24, 8.18], [10.68, 0.62, 4.14], [8.28, 9.42, 8.65], [8.79, 1.9, 7.08], [1.94, 10.48, 9.43], [0.14, 9.42, 5.28], [9.2, 2.67, 2.96], [1.54, 3.44, 11.17], [3.22, 2.27, 6.2], [5.05, 1.29, 1.84], [3.44, 7.67, 2.96], [8.79, 0.11, 2.37], [0.09, 8.6, 10.2], [4.21, 6.77, 0.24], [7.1, 5.04, 3.84], [0.05, 6.39, 0.52], [0.65, 4.99, 5.85], [6.86, 3.69, 1.76], [6.19, 9.38, 5.81], [8.16, 1.13, 4.69], [1.83, 7.32, 5.87], [0.85, 8.78, 7.73], [2.87, 5.49, 4.35], [6.35, 8.84, 10.32], [9.15, 7.46, 0.48]], "Si": [[10.36, 5.58, 6.15], [9.25, 1.12, 3.5], [8.47, 3.3, 1.64], [5.09, 1.08, 0.23], [9.12, 10.57, 9.43], [0.63, 9.62, 9.07], [5.9, 3.38, 9.42], [1.28, 9.95, 1.7], [8.62, 2.25, 8.65], [10.2, 4.57, 9.02], [4.26, 5.3, 10.84], [10.74, 7.98, 0.41], [4.06, 6.45, 3.81], [7.59, 1.88, 5.97], [2.83, 2.91, 0.78], [5.67, 10.67, 6.66], [9.67, 5.88, 0.39], [4.18, 1.99, 3.02], [7.7, 4.92, 5.31], [1.81, 4.13, 9.69], [5.97, 4.35, 2.95], [0.65, 10.76, 4.53], [3.21, 0.83, 5.59], [2.13, 5.7, 5.78], [6.68, 9.06, 8.74], [0.53, 8.2, 6.26], [5.8, 9.82, 0.25]]}}, "density": {"method": "The volume that VASP's r²SCAN+rVV10 gave after the learned potential's quench.", "known_error": "It was 4% from the measured density (root mean square) in 45 oxide glasses and dense films.", "g_per_cm3": 2.34}, "thermal_conductivity": {"method": "Calculated by the harmonic theory of Allen and Feldman, in r²SCAN+rVV10 without spin, by our plane-wave PAW DFT code. That relaxed the cell's atoms again at its volume, to 0.003 eV/Å, and found its force constants by perturbation theory, at 500 eV and Γ. They were interpolated to 4×4×4 wavevectors, with the long-ranged forces of the Born charges. A mode's diffusivity sums its couplings to the others by the heat flux, and we gave that sum's delta function a Gaussian's standard deviation of 1.5 meV, which is four spacings of the lower half of the modes. The modes have Bose–Einstein statistics, and the structure is frozen at every temperature. Anharmonicity, the long free paths of sound waves, any electrons' heat and a film's interfaces are left out.", "known_error": "It usually reads low, and it failed its check on films. For about 55 bulk oxide glasses at room temperature, it gave a median 0.8 of the measured value, and 0.65 to 1.1 for eight in ten. About a quarter of those were measured as diffusivities, which we multiplied by our own heat capacities. For 19 oxide and nitride films the median was 0.8 too, but that range was 0.5 to 1.6, and it predicted the changes between one laboratory's films no better than assuming none. In–Zn and In–Ga–Zn oxides read 0.45 to 0.75, and no oxide of Hf or Zr could be checked. Other temperatures are nearly unchecked, and the cold values can be much lower still, as Si₃N₄'s was at 100 K.", "at_300_k_w_per_m_k": 0.907, "along_x_y_and_z_at_300_k_w_per_m_k": [0.825, 0.99, 0.905], "by_temperature_w_per_m_k": {"100 K": 0.442, "150 K": 0.62, "200 K": 0.746, "250 K": 0.837, "300 K": 0.907, "400 K": 1.0, "500 K": 1.06, "600 K": 1.1}}, "dielectric_response": {"method": "Perturbation theory in r²SCAN+rVV10 by our DFT code, on a shifted 2×2×2 mesh, with the ions' part from the harmonic modes at Γ. One soft mode can dominate that part in a cell.", "known_error": "These weren't themselves checked against measurements. In 356 oxide cells both constants were a median 2% above those of a method in VASP, whose static constant erred by about 25% against measured oxides. That one was 1.6 to 1.8 times too high for five of nine films with much La or Zr, and only 0.4 to 0.6 of the four highest measured constants, those of Nb₂O₅, SrTa₂O₆, LaLuO₃ and a bismuth borate.", "electronic_dielectric_constant": 2.21, "static_dielectric_constant": 4.58, "mean_born_charges_e": {"Al": 2.68, "Na": 1.12, "O": -1.61, "Si": 3.13}}, "run_times": ["r²SCAN+rVV10 relaxation, perturbation theory with a field and Allen–Feldman sums in our DFT code (98 atoms): 291 s on 16 vCPUs (AMD EPYC)."]}